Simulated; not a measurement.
{"formula": "SrLaCoO4", "space_group": "Cmcm", "property": "phonon spectrum", "method": {"name": "harmonic phonons by finite displacements in r²SCAN+U", "program": "The DFT code for the forces and phonopy 4.13 for the interpolation, with our own scripts for the force constants and sums", "known_error": "In our tests of r²SCAN on insulators without moments, the highest optical frequency at Γ, without any longitudinal shift, was typically 1.3% from the measured one (91 crystals) and the entropy at 298 K 1.2% (62), with nine in ten within about 6 and 4%, but one soft polar mode was 30% too low."}, "notes": ["The force constants are from frozen waves at 6 distinct wavevectors, on a superlattice that is at least 10 Å across.", "Its magnetic state has less symmetry than its space group, as has any distortion that comes with it, which can split modes, and where it makes two kinds of one named point, the softer is listed.", "The LO–TO splitting is from Born charges and ε∞ found by perturbation theory with r²SCAN+U.", "The sums over the modes are given whether or not the crystal survives to each temperature, and leave out anharmonicity and thermal expansion.", "An instability between the calculated wavevectors could be missed, as could a weak one to a uniform strain.", "The Debye temperature is that of a Debye spectrum with the same mean frequency, and can lie far from the usual one, which rests on the sound waves.", "The dispersion's lines are in the reciprocal axes of the conventional cell, and run from Γ up to the wave that doubles the primitive cell. A point with * is interpolated, which is least sure for the lowest branches, and can make a real mode imaginary. At ζ = 0 the longitudinal modes have their shift for that direction.", "Wavevectors q are in the reciprocal axes of the conventional cell. After ≡ comes the shortest equivalent one.", "The remaining notes are on the crystal's structure and ground state.", "In a compound of low-spin Fe, Co or Ni without moments, the gap in r²SCAN+U can be too wide as well as too narrow."], "values": {"has_imaginary_modes": false, "highest_frequency_cm-1": 768, "optical_frequencies_at_gamma_cm-1": [103, 106, 114, 115, 139, 147, 150, 161, 164, 174, 175, 176, 211, 214, 230, 245, 271, 275, 290, 292, 292, 300, 301, 309, 336, 355, 368, 373, 401, 410, 436, 443, 476, 508, 533, 575, 575, 661, 767], "frequencies_at_zone_boundary_cm-1": {"q = (1, 0, 0) ≡ (0, 1, 0)": [73, 75, 93, 97, 99, 120, 139, 143, 147, 148, 160, 164, 174, 178, 182, 189, 194, 215, 229, 247, 274, 288, 300, 302, 302, 309, 346, 353, 359, 381, 395, 405, 434, 438, 441, 490, 546, 575, 575, 577, 661, 767], "q = (1, 0, 1/2) ≡ (0, 1, 1/2)": [92, 92, 109, 109, 137, 137, 142, 142, 165, 165, 173, 173, 184, 184, 204, 204, 224, 224, 252, 252, 272, 272, 273, 273, 335, 335, 354, 354, 382, 382, 390, 390, 418, 418, 471, 471, 523, 523, 641, 641, 742, 742], "q = (1/2, 1/2, 0)": [96, 103, 106, 115, 121, 125, 125, 144, 159, 169, 170, 180, 190, 195, 205, 211, 222, 225, 262, 262, 264, 266, 273, 275, 332, 338, 346, 355, 369, 385, 391, 394, 399, 408, 482, 484, 511, 531, 641, 641, 744, 745], "q = (1/2, 1/2, 1/2)": [97, 97, 106, 106, 119, 119, 139, 139, 151, 151, 182, 182, 200, 200, 208, 208, 245, 245, 290, 290, 294, 294, 308, 308, 311, 311, 330, 330, 371, 372, 389, 389, 431, 431, 490, 490, 523, 523, 576, 576, 732, 732], "q = (0, 0, 1/2)": [101, 101, 102, 102, 118, 118, 135, 135, 149, 149, 181, 181, 201, 201, 209, 209, 227, 227, 256, 256, 273, 273, 278, 278, 334, 334, 345, 345, 360, 360, 382, 382, 427, 427, 470, 470, 523, 523, 641, 641, 748, 748]}, "dispersion_cm-1": {"(ζ, 0, 0)": {"ζ = 0": [0, 0, 0, 103, 114, 115, 120, 139, 147, 150, 161, 164, 175, 175, 202, 211, 222, 230, 245, 271, 275, 290, 292, 299, 300, 301, 309, 336, 368, 373, 401, 410, 432, 436, 443, 476, 508, 533, 575, 661, 702, 767], "ζ = 1/2*": [95, 102, 104, 116, 117, 125, 137, 146, 148, 167, 172, 178, 189, 204, 204, 214, 221, 223, 255, 255, 266, 272, 275, 282, 329, 341, 342, 357, 361, 389, 392, 396, 403, 413, 467, 478, 517, 535, 641, 641, 739, 750], "ζ = 1": [73, 75, 93, 97, 99, 120, 139, 143, 147, 148, 160, 164, 174, 178, 182, 189, 194, 215, 229, 247, 274, 288, 300, 302, 302, 309, 346, 353, 359, 381, 395, 405, 434, 438, 441, 490, 546, 575, 575, 577, 661, 767]}, "(0, ζ, 0)": {"ζ = 0": [0, 0, 0, 103, 106, 114, 115, 139, 147, 150, 161, 164, 175, 176, 176, 214, 216, 230, 245, 271, 275, 290, 292, 292, 300, 309, 336, 355, 368, 373, 401, 407, 436, 443, 446, 492, 533, 575, 575, 593, 661, 767], "ζ = 1/2*": [46, 46, 86, 100, 107, 110, 115, 139, 149, 152, 153, 173, 175, 177, 186, 190, 204, 219, 250, 253, 275, 294, 298, 298, 300, 302, 341, 356, 362, 377, 388, 408, 439, 441, 460, 478, 539, 575, 575, 586, 661, 767], "ζ = 1": [73, 75, 93, 97, 99, 120, 139, 143, 147, 148, 160, 164, 174, 178, 182, 189, 194, 215, 229, 247, 274, 288, 300, 302, 302, 309, 346, 353, 359, 381, 395, 405, 434, 438, 441, 490, 546, 575, 575, 577, 661, 767]}, "(0, 0, ζ)": {"ζ = 0": [0, 0, 0, 106, 111, 114, 115, 139, 147, 150, 162, 164, 175, 176, 208, 211, 214, 230, 245, 271, 275, 292, 292, 294, 300, 301, 309, 355, 358, 368, 401, 410, 432, 436, 443, 476, 508, 533, 575, 661, 703, 767], "ζ = 1/4*": [53, 65, 94, 113, 115, 117, 121, 134, 141, 160, 172, 180, 184, 187, 203, 214, 215, 225, 246, 261, 268, 286, 289, 301, 313, 317, 318, 353, 359, 364, 399, 411, 417, 433, 448, 476, 513, 530, 598, 661, 718, 764], "ζ = 1/2": [101, 101, 102, 102, 118, 118, 135, 135, 149, 149, 181, 181, 201, 201, 209, 209, 227, 227, 256, 256, 273, 273, 278, 278, 334, 334, 345, 345, 360, 360, 382, 382, 427, 427, 470, 470, 523, 523, 641, 641, 748, 748]}}, "density_of_states": {"bin_width_cm-1": 40, "percent_of_modes": [0, 1, 11, 10, 12, 9, 7, 10, 6, 9, 6, 3, 3, 3, 2, 2, 2, 1, 3, 1]}, "mean_frequency_cm-1": 306, "mean_frequency_by_element_cm-1": {"Sr": 160, "La": 140, "Co": 320, "O": 381}, "debye_temperature_of_the_mean_frequency_K": 588, "widest_gap_cm-1": 15, "branch_groups": [{"branches": 36, "range_cm-1": [0, 493], "kinetic_energy_percent": {"O": 51, "La": 17, "Sr": 17, "Co": 15}}, {"branches": 6, "range_cm-1": [508, 768], "kinetic_energy_percent": {"O": 92}}], "zero_point_energy_meV_per_atom": 57.0, "vibrational_free_energy_meV_per_atom": {"50 K": 57, "100 K": 55, "200 K": 45, "298 K": 26, "600 K": -68, "1000 K": -251}, "vibrational_entropy_J_per_K_mol_atoms": {"50 K": 1.2, "100 K": 5.3, "200 K": 14.3, "298 K": 21.8, "600 K": 37.4, "1000 K": 49.7}, "isochoric_heat_capacity_J_per_K_mol_atoms": {"50 K": 3.1, "100 K": 9.2, "200 K": 16.9, "298 K": 20.4, "600 K": 23.6, "1000 K": 24.4}, "isochoric_specific_heat_at_298_K_J_per_g_K": 0.408, "mean_on_site_force_constant_N_per_m": {"Sr": 146, "La": 190, "Co": 412, "O": 163}, "rms_displacement_along_one_axis_at_298_K_Å": {"Sr": 0.068, "La": 0.064, "Co": 0.052, "O": 0.085}, "rms_displacement_along_one_axis_at_0_K_Å": {"Sr": 0.037, "La": 0.032, "Co": 0.033, "O": 0.059}, "rms_displacement_by_axis_at_298_K_Å": {"Sr": {"a": 0.07, "b": 0.062, "c": 0.071}, "La": {"a": 0.068, "b": 0.057, "c": 0.067}, "Co": {"a": 0.048, "b": 0.059, "c": 0.048}, "O": {"a": 0.084, "b": 0.088, "c": 0.083}}}, "structure": {"cell": {"a": 5.367, "b": 12.319, "c": 5.379}, "sites": [["Sr", "4c", 0, 0.1067, 0.25], ["La", "4c", 0, 0.3859, 0.25], ["Co", "4c", 0, 0.7499, 0.25], ["O", "4c", 0, 0.5837, 0.25], ["O", "4c", 0, 0.9069, 0.25], ["O", "8d", 0.25, 0.25, 0]], "relaxed_in": "r²SCAN+U (U = 2.3 eV on Co)", "starting_structure": "a calculated one from the Materials Project"}, "ground_state": {"method": "r²SCAN+U", "program": "dft", "energy_above_hull_meV_per_atom": 11, "magnetic_order": "none"}, "notes_on_the_results": {"notes": ["The optical frequencies at Γ are without the shift of the longitudinal modes, which takes none above the highest.", "The zone's boundary is listed only where a wave doubles the cell. The softest mode there has 52% of its kinetic energy on La, 18% on Sr, 15% on O and 14% on Co, and moves the atoms mostly along c.", "The remaining notes are on the crystal's structure and ground state.", "The crystal's relaxation began in space group C222_1 with 14 atoms in the primitive cell, and ended within 0.03 Å of the higher symmetry of space group Cmcm.", "The crystal lies 11 meV per atom above another structure of this formula, one from our own calculations in space group C2/m."]}, "run_times": {"this_property": ["r²SCAN+U single point, 43 runs (14 atoms, 128 k-points): 42 to 78 s each on 4 vCPUs (Intel Xeon), summing to 40 min.", "r²SCAN+U single point, 147 runs (28 atoms, 64 k-points): 12 to 53 s each on 16 vCPUs, summing to 67 min.", "r²SCAN+U DFPT permittivity and Born charges with their ground state (14 atoms, 144 k-points, further k-points of its own for the field's response): 4.5 min on 16 vCPUs (Intel Xeon).", "phonopy, phonon spectrum and thermal properties from given force constants (14 atoms): 21 s on 4 vCPUs (Intel Xeon).", "phonopy, phonon density of states from given force constants (14 atoms): 9 s on 4 vCPUs (Intel Xeon).", "phonopy, phonon dispersion from given force constants (14 atoms): 1 s on 4 vCPUs (Intel Xeon).", "Together these used 22 vCPU-hours."]}}